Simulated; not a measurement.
{"molecule": "ScH(iPr)2", "what": "The cross section and rate for the ionisation of hydridodiisopropylscandium by electrons, with its polarisability, in the gas", "formula": "C6H15Sc", "ligands": {"iPr": "isopropyl"}, "about": "Each species is calculated as one molecule in vacuum, in its lowest form found. Molecules are chosen to fill series, and some have never been made.", "note": "ScH(iPr)2 has 4 further Sc–H contacts at a bonding distance (2.27, 2.30 Å).", "series": ["The ions of MH(iPr)2, in the gas", "The ions of ScHX2, in the gas"], "method": {"structure": "The lowest form found of the neutral, a singlet, from starts that the learned potential OrbMol-v2 proposed. It was relaxed in ωB97X-D3(BJ), in PySCF.", "cross_section": "The binary-encounter-Bethe (BEB) model of Kim and Rudd (Phys. Rev. A 50, 3954), a formula with no fitted constant, on the binding and kinetic energies of Hartree–Fock orbitals from PySCF 2.15.1. Those are in def2-TZVP. The level with the largest share (99%) of the orbital that ωB97X-D3(BJ)'s ion lacks is moved to ωB97M-V's vertical ionisation energy, as is any that lies above that, and the others keep Hartree–Fock's energies, which are often too deep. The rates depend strongly on those levels, so they're rougher than the peak. It's the total over all the ions that a collision gives, but leaves out excitation followed by autoionisation. Orbitals of like energies are listed together. Atoms beyond Ne have that basis uncontracted, and SBKJC core potentials, after Huo and Kim (Chem. Phys. Lett. 319, 576). Ionisation from those cores is left out.", "on_G₀W₀'s_levels": "The same sum, on ωB97X-D3(BJ)'s orbitals in that basis, with their binding energies from PySCF's G₀W₀ (density-fitted, by analytic continuation), and with no level moved. Each estimates a band of the photoelectron spectrum, without spin–orbit coupling, though beyond about 20 eV a real band often breaks up into satellites. Levels that DFT puts deeper than 40 eV only keep DFT's energies, and are marked so. A level's make-up is Löwdin's, in the free atoms' orbitals.", "dipole_and_polarisability": "ωB97M-V without its VV10 term, in PySCF, with all electrons in x2c-TZVPPall and diffuse functions. The polarisability is the electronic part alone, from the dipole in small static fields."}, "checks_against_measurements": ["On 1 measured peak cross section of a transition metal's compound, BEB on Hartree–Fock's levels is off by 0.30 Å² (2.0%), but that is too few to judge. BEB on G₀W₀'s levels is off by 9.7%.", "The rates, and the cross sections away from the peak, aren't checked.", "On 23 measured first photoelectron bands of transition metals' compounds (mostly closed shells), G₀W₀ is off by a mean of 0.25 eV (2.6%) and at most 0.7 eV, which passes the limit of 5% that was set beforehand. Their deeper levels aren't checked.", "On 16 measured polarisabilities (of hydrides, halides, three metallocenes and OsO4), ωB97M-V is off by a mean of 0.31 Å³ (3.6%), which passes the limit of 6% that was set beforehand, as do its trends. It had no case like this one, so this counts as unchecked."], "vertical_ionisation_energy_eV": {"ωB97M-V": 7.7, "PBE0-D3(BJ)": 7.37, "r²SCAN-D4": 7.2, "B2GP-PLYP-D3(BJ)": 7.6, "CCSD(T)": 7.7}, "Hartree–Fock_orbitals_[binding_eV,kinetic_eV,electrons]": [[8.5, 32.7, 2, "moved to the ionisation energy"], [8.7, 37.7, 2], [9.7, 18.3, 2], [13.2, 31.6, 8], [15.0, 26.5, 4], [15.5, 27.5, 4], [16.2, 24.4, 4], [16.7, 25.6, 2], [17.1, 24.3, 2], [21.1, 33.6, 4], [25.7, 34.5, 4], [28.5, 35.1, 4], [43.5, 56.6, 6], [71.1, 32.4, 2], [305.2, 435.9, 12]], "BEB_cross_section_Å²": {"8 eV": 0.0697, "10 eV": 0.86, "12 eV": 2.04, "15 eV": 4.0, "20 eV": 8.52, "30 eV": 15.0, "50 eV": 20.1, "70 eV": 21.0, "100 eV": 20.3, "200 eV": 15.9, "500 eV": 9.23, "1000 eV": 5.57}, "its_peak": {"eV": 70, "Å²": 21.0}, "BEB_rate_coefficient_for_Maxwellian_electrons_m³_per_s": {"kT = 2 eV": {"value": 1.1e-15, "with_the_methods'_highest_and_lowest_ionisation_energies": [1.1e-15, 1.3e-15]}, "kT = 3 eV": {"value": 6.4e-15, "with_the_methods'_highest_and_lowest_ionisation_energies": [6.4e-15, 7.2e-15]}, "kT = 5 eV": {"value": 3.4e-14, "with_the_methods'_highest_and_lowest_ionisation_energies": [3.4e-14, 3.6e-14]}, "kT = 10 eV": {"value": 1.6e-13, "with_the_methods'_highest_and_lowest_ionisation_energies": [1.6e-13, 1.6e-13]}}, "on_G₀W₀'s_levels": {"G₀W₀_levels_[binding_eV,kinetic_eV,electrons,make-up]": [[7.8, 35.0, 2, "68% C 2p"], [7.9, 41.3, 2, "58% C 2p, 25% Sc 3d"], [8.8, 20.7, 2, "66% H 1s"], [12.3, 34.5, 4, "74% C 2p, 22% H 1s"], [12.4, 30.1, 4, "54% C 2p, 42% H 1s"], [14.0, 27.3, 4, "58% C 2p, 36% H 1s"], [14.5, 28.3, 4, "67% C 2p, 29% H 1s"], [14.9, 25.8, 2, "65% C 2p, 30% H 1s"], [15.2, 24.1, 2, "66% C 2p, 29% H 1s"], [15.6, 25.6, 4, "66% C 2p, 28% H 1s"], [18.7, 34.5, 4, "34% C 2p, 32% C 2s"], [22.6, 35.5, 4, "48% C 2s, 33% H 1s"], [24.6, 35.9, 4, "62% C 2s, 25% H 1s"], [37.4, 55.9, 6, "98% Sc 3p"], [60.7, 32.1, 2, "96% Sc 3s", "DFT's"], [279.4, 435.5, 12, "99% C 1s", "DFT's"]], "BEB_cross_section_Å²": {"8 eV": 0.0728, "10 eV": 1.23, "12 eV": 2.49, "15 eV": 5.02, "20 eV": 10.3, "30 eV": 17.5, "50 eV": 22.8, "70 eV": 23.7, "100 eV": 22.7, "200 eV": 17.6, "500 eV": 10.2, "1000 eV": 6.12}, "its_peak": {"eV": 68, "Å²": 23.7}, "BEB_rate_coefficient_for_Maxwellian_electrons_m³_per_s": {"kT = 2 eV": 1.4e-15, "kT = 3 eV": 8.1e-15, "kT = 5 eV": 4.1e-14, "kT = 10 eV": 1.9e-13}, "agreement": "Its first level, at 7.79 eV, is 1% above ωB97M-V's vertical ionisation energy. Its peak is 13% above that on Hartree–Fock's levels, and its rate at kT = 3 eV is 26% above theirs."}, "in_ωB97M-V": {"dipole_moment_D": 1.85, "mean_polarisability_Å³": 17.7}, "atoms_in_ωB97X-D3(BJ)_Å": "Sc 0.000 0.000 0.000; H -1.195 -0.286 1.403; C 1.700 -1.871 0.629; C 1.110 -1.653 -0.757; C -0.180 -2.424 -1.000; H 2.740 -1.513 0.688; H 1.674 -2.916 0.992; H 1.136 -1.328 1.443; H 1.841 -1.737 -1.569; H -0.178 -3.467 -0.631; H -0.445 -2.440 -2.069; H -1.067 -1.982 -0.461; C -1.269 2.070 -1.009; C 0.231 1.975 -0.765; C 0.656 2.445 0.618; H -1.744 2.999 -0.643; H -1.855 1.273 -0.467; H -1.512 1.958 -2.077; H 0.842 2.380 -1.579; H 0.402 1.708 1.436; H 0.156 3.364 0.976; H 1.745 2.601 0.677", "run_times": ["ωB97X-D3(BJ) relaxations of a neutral species, with its vibrations, and its single points in four functionals and with spin–orbit coupling, and its ions at that structure, its Hartree–Fock orbitals and its dipole in small fields, in PySCF (22 atoms): 670 s on 8 vCPUs (AMD EPYC).", "ωB97X-D3(BJ) single points of a neutral and its cation, with the neutral's Hartree–Fock orbitals and G0W0 levels, in PySCF (22 atoms): 187 s on 8 vCPUs (AMD EPYC)."]}